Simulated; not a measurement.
{"title": "Diffusion of W through CsCl-type RuSi, by Si vacancies", "series": ["Guests in CsCl-type RuSi, on the Si site", "W in silicides, on a non-metal's site"], "method": "Plane-wave PAW DFT in our DFT code, in a neutral periodic cell of the ideal crystal, of fixed size, at 0 K, with no zero-point energy or spin–orbit coupling. The learned potential PET-OMat-S 1.0 proposed starting structures, and gives none of the values. r²SCAN relaxed them with quicker settings: a 2×2×2 k-mesh, a smearing of 0.2 eV, coarser grids, larger cores for a host's late metals, and plane waves that fade out around 390 eV. r²SCAN's energies are single points at those structures, on a 6×6×6 mesh (interpolated from a coarser one) with that cutoff at 450 eV and a search for lower electronic and magnetic states, and are extrapolated from a smearing of 0.1 eV to none. PBEsol, RPBE and optB86b-vdW gave single points on the coarse mesh, with spin only where r²SCAN has moments and with those structures stretched to each one's own lattice, and take r²SCAN's correction for the mesh.", "search": "The potential found 14 forms and tried 72 paths between them. r²SCAN then made 14 relaxations, screened the saddles that could matter by single points, and made 7 climbing-image elastic bands, from bent starts. No saddle's vibrations were calculated. The search allows one vacancy, within 5.3 Å of the guest, and at most one host atom on a wrong site, so it leaves out clusters of vacancies. This is diffusion through the perfect lattice, while in a real film grain boundaries are often much faster.", "definitions": "The migration barrier is the highest saddle of the lowest path found on which the guest can travel without end, over the defect's lowest form. The pair has to travel as a whole, so the vacancy must also get round the guest, or leave it and come back. A binding energy is positive where the two attract. The activation energies are the highest saddle over the lone guest on its site, with and without the cost of making the vacancy, and hold at low temperature while few guests are paired. But where a vacancy costs less than the binding energy, most guests on these sites are paired in equilibrium, so the one with equilibrium vacancies counts from the pair, and equals the migration barrier. Clusters aren't allowed for. A guest that prefers another sort of site has to pay that difference too. A removed host atom goes to a reservoir at either of two limits. Each is where the host meets that pure element (hexagonal close-packed Ru; diamond-cubic Si) or, if that comes first, where the other element's vacancies cost nothing. Each method has its own limits, which are named as in r²SCAN. These are outer bounds, which ignore antisites, the host's other compounds and any that the guest would form. A relaxation volume is by how much the defect would swell a free crystal, and directions are on the conventional cell's three axes.", "known_errors": "Against measurements, the main method's activation energies with equilibrium vacancies, taken at a pure element's chemical potential or midway between the two and not at these records' narrower limits, were 51% off on average (2.25 eV, and at worst 101% too high, for Mo in MoSi₂) for 10 cases in TiC, ZrC, NbC, NiAl, MoSi₂, TiSi₂, CoSi₂ and TiN, and 9 were too high. That misses our mark for the values. The other functionals erred alike. The cell's size and the search's limits explain a part. The rest, which wasn't tested, is probably that real samples are off stoichiometry, and diffuse by clusters of defects or along boundaries. So diffusion in a real film may be many decades faster. The barrier wasn't checked apart from the other terms. In tests, a final mesh 1.6 times as dense moved 9 barriers by 0.01 eV on average (0.4% of their size, and 0.03 eV at most), and 21 vacancies' formation energies by 0.03 eV on average (1.4% of their size, and 0.13 eV at most). Cells of twice the size moved 14 barriers by 0.09 eV on average (3.0% of their size, and 0.39 eV at most), and 12 vacancies' formation energies by 0.07 eV on average (2.3% of their size, and 0.29 eV at most). VASP in our DFT code's place moved 7 barriers by 0.01 eV on average (0.3% of their size, and 0.02 eV at most), and 4 vacancies' formation energies by 0.01 eV on average (0.3% of their size, and 0.02 eV at most). The search can miss a lower path or form. Of 53 routes that a test searched again, twice as hard and with other potentials, 4 ended with a saddle or a resting form over 0.1 eV lower, and 2 with one that much higher, by up to 23% of the barrier. Binding energies are less sure in proportion. The denser mesh moved 7 of them by 0.03 eV on average (9% of their size, and 0.06 eV at most), and the larger cells moved 10 by 0.04 eV (10%, and 0.14 eV at most).", "doubts": ["Some of these results are doubtful; see the notes after them."], "host": {"name": "CsCl-type RuSi", "structure": "CsCl type", "space_group": "Pm-3m (221)", "r²SCAN lattice constants, Å": [2.914, 2.914, 2.914], "r²SCAN bulk modulus, GPa": 279, "supercell": "108 sites, at least 12.36 Å from their images", "formation energy, eV per atom": {"r²SCAN": -0.65, "PBEsol": -0.71, "RPBE": -0.6, "optB86b-vdW": -0.59}, "r²SCAN mean Bader charges, e": {"Ru": -0.78, "Si": 0.78}, "r²SCAN chemical potentials, in eV from the pure elements'": {"Si-rich": {"Ru": -1.3, "Si": 0.0}}}, "values": {"migration barrier, eV": {"r²SCAN": 3.91, "PBEsol": 3.9, "RPBE": 3.47, "optB86b-vdW": 3.49}, "vacancy's formation energy, eV": {"against pure Si": {"PBEsol": 0.92, "RPBE": 0.47, "optB86b-vdW": 0.6}, "Ru-rich (where Si vacancies cost nothing)": {"r²SCAN": 0.0, "PBEsol": 0.0, "RPBE": 0.0, "optB86b-vdW": 0.0}, "Si-rich": {"PBEsol": 0.92, "RPBE": 0.47, "optB86b-vdW": 0.6}}, "activation energy with equilibrium vacancies, eV": {"Ru-rich (where Si vacancies cost nothing)": {"r²SCAN": 3.91, "PBEsol": 3.9, "RPBE": 3.47, "optB86b-vdW": 3.49}, "Si-rich": {"r²SCAN": 3.91, "PBEsol": 4.32, "RPBE": 3.47, "optB86b-vdW": 3.59}}, "binding energy of the lowest pair, eV": {"r²SCAN": 0.49, "PBEsol": 0.5, "RPBE": 0.49, "optB86b-vdW": 0.5}, "activation energy at a fixed concentration of vacancies, eV": {"r²SCAN": 3.42, "PBEsol": 3.4, "RPBE": 2.98, "optB86b-vdW": 2.99}, "r²SCAN binding energy of a pair 5.05 Å apart, partly with the quicker settings, eV": 0.49, "the path's highest hop that moves the guest": {"in which": "the guest moves 2.14 Å", "its top over the lowest pair, eV": {"r²SCAN": 3.0, "PBEsol": 2.76, "RPBE": 2.57, "optB86b-vdW": 2.58}}, "directions": "That barrier is for travel in all three dimensions."}, "rates": {"about": "Each is log₁₀ of a rate in s⁻¹, as ν exp(−E/kT) with that functional's energy. ν is 6.3 THz, the frequency in a sine-shaped well of the limiting hop's r²SCAN height, length and mass. That leaves out the entropy and the number of equivalent hops, which can add two or more decades, and an error of 0.1 eV is 0.75 decades at 400 °C.", "one pair's passages over the highest saddle": {"100 °C": {"r²SCAN": -40.0, "PBEsol": -39.9, "RPBE": -34.1, "optB86b-vdW": -34.3}, "400 °C": {"r²SCAN": -16.4, "PBEsol": -16.4, "RPBE": -13.2, "optB86b-vdW": -13.3}, "800 °C": {"r²SCAN": -5.5, "PBEsol": -5.5, "RPBE": -3.5, "optB86b-vdW": -3.6}}}, "the lowest form, in r²SCAN": {"form": "The guest is on a site of Si, 0.03 Å from its centre. Empty site: Si (4.1 Å from the guest).", "guest's nearest atoms' distances, Å": {"Ru": [2.54, 2.54, 2.57, 2.57, 2.57, 2.57, 2.59, 2.59], "Si": [2.91, 2.91, 2.92, 2.92, 2.95, 2.95]}, "guest's Bader charge, e": 1.06, "guest's Bader volume, Å³": 12.1, "guest's moment, μB": 0.0, "relaxation volume, Å³": 0.9, "atoms around the guest (x y z from it, Å)": "Ru 1.44 -1.53 1.43; Ru 1.44 1.53 1.43; Ru -1.51 -1.48 1.46; Ru -1.51 1.48 1.46; Ru 1.46 -1.48 -1.51; Ru 1.46 1.48 -1.51; Ru -1.50 1.48 -1.50; Ru -1.50 -1.48 -1.50; Si 0.08 0.00 2.91; Si 2.91 0.00 0.08; Si 0.00 -2.92 0.00; Si 0.00 2.92 0.00; Si -0.02 0.00 -2.95; Si -2.95 0.00 -0.02"}, "the highest saddle, in r²SCAN": {"on a hop in which": "an atom of Si moves 2.79 Å", "that atom's nearest atoms' distances, Å": {"Ru": [2.25, 2.33, 2.36, 2.69], "W": [2.33], "Si": [2.77]}, "guest's nearest atoms' distances, Å": {"Si": [2.33, 2.44, 2.45, 2.49, 2.49, 2.69], "Ru": [2.41, 2.62, 2.91, 2.97]}, "guest's Bader charge, e": 0.17, "guest's Bader volume, Å³": 14.2, "guest's moment, μB": 0.0, "relaxation volume, Å³": 9.5, "atoms around the guest (x y z from it, Å)": "Si -0.16 1.95 -1.28; Ru 1.20 1.81 1.04; Si -1.57 -1.05 1.54; Si 1.64 -1.05 1.49; Si -1.53 -1.01 -1.68; Si 1.59 -1.00 -1.64; Ru 0.09 -2.61 -0.12; Si -1.33 1.98 1.24; Ru -2.87 0.47 -0.03; Ru 0.02 0.42 2.94; Ru 3.04 0.37 -0.08; Ru 0.04 0.41 -3.05"}, "path": {"about": "Energies here are r²SCAN's with the quicker settings, over form A, which is the lowest with the final ones. These hops can be repeated without end, and each round advances the guest by 3.36 Å along [1 -1 -1] on average.", "forms": {"A": {"energy, eV": 0.0, "form": "The guest is on a site of Si, 0.03 Å from its centre. Empty site: Si (4.1 Å from the guest)."}, "B": {"energy, eV": 0.02, "form": "The guest is on a site of Si, 0.08 Å from its centre. Empty site: Si (2.8 Å from the guest)."}, "C": {"energy, eV": 2.21, "form": "The guest is on a site of Si, 0.34 Å from its centre. Empty or shared sites: Ru (2.2 Å from the guest), Si (3.8 Å from the guest). An atom of Ru (3.1 Å from the guest) lies off the sites, 2.41 Å from an atom of Si."}, "D": {"energy, eV": 2.13, "form": "The guest is on a site of Ru, 0.06 Å from its centre. Empty or shared site: Si (2.5 Å from the guest). An atom of Ru (2.4 Å from the guest) stands on a site of Si."}, "E": {"energy, eV": 2.23, "form": "The guest is on a site of Ru, 0.01 Å from its centre. Empty or shared site: Si (2.5 Å from the guest). An atom of Ru (2.4 Å from the guest) stands on a site of Si."}}, "hops": [{"from": "A", "to": "B", "in which": "an atom of Si moves 2.74 Å", "top, eV": 1.91}, {"from": "B", "to": "A", "in which": "an atom of Si moves 2.74 Å", "top, eV": 1.91}, {"from": "A", "to": "C", "in which": "an atom of Ru moves 1.79 Å", "top, eV": 2.51}, {"from": "C", "to": "D", "in which": "the guest moves 2.14 Å", "top, eV": 2.96}, {"from": "D", "to": "E", "in which": "an atom of Si moves 2.79 Å", "top, eV": 3.91}, {"from": "E", "to": "D", "in which": "an atom of Si moves 2.79 Å", "top, eV": 3.91}, {"from": "D", "to": "C", "in which": "the guest moves 2.14 Å", "top, eV": 2.96}, {"from": "C", "to": "A", "in which": "an atom of Ru moves 1.79 Å", "top, eV": 2.51}]}, "notes_on_the_results": {"doubts": ["In r²SCAN the guest and a vacancy on the Si sites still attract by 0.49 eV when 5.05 Å apart. If that comes from the cell's size, that site's solution, binding and activation energies are off by up to as much.", "A host atom's hop limits the path, and atoms can take wrong sites well under its top. Cycles with two host atoms on wrong sites weren't tried, so the barrier is an upper bound."]}, "run_times": ["r²SCAN relaxation of the perfect supercell, in our DFT code (108 atoms): 90 s on 16 vCPUs (Intel Xeon).", "r²SCAN single points at the full cutoff, on the fine mesh with a search for lower electronic states, and on the coarse mesh, in our DFT code, 7 runs (107 to 108 atoms): 42 to 69 s each on one H100.", "single points in PBEsol, RPBE, optB86b-vdW, in our DFT code, 4 runs (107 to 108 atoms): 11 to 40 s each on one H100.", "relaxations of a reference crystal or molecule in each functional, in our DFT code, 8 runs (1 to 8 atoms): 5 to 13 s each on 8 vCPUs (AMD EPYC).", "a search for forms and paths with the learned potential PET-OMat-S 1.0, which only proposes structures (107 atoms): 566 s on 8 vCPUs (Intel Xeon).", "a stretch of the search for the lowest path, which is many r²SCAN relaxations and elastic bands, in our DFT code (107 atoms): 135 s on one H100.", "a search for single sites' forms with the learned potential PET-OMat-S 1.0, which only proposes structures, 2 runs (107 to 108 atoms): 49 to 144 s each on 4 vCPUs (AMD EPYC, Intel Xeon).", "r²SCAN relaxations of one site, in our DFT code, 2 runs (107 to 108 atoms): 81 to 110 s each on 8 vCPUs (AMD EPYC, AMD EPYC 9755)."]}